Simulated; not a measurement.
{"formula": "RbPaSe2Cl", "space_group": "P2_1/m", "property": "refractive index and optical absorption", "method": {"name": "r²SCAN+rVV10 by independent particles, moved to HSE06's gap, without excitons, local fields, phonons or spin–orbit coupling", "program": "dft", "known_error": "We have no test on magnets, and in our tests on 54 other crystals with direct gaps over 1.2 eV, it missed the refractive index measured below the gap by 3% on average."}, "notes": ["Spin–orbit coupling, which is left out, splits a partly filled f shell, and may change the gap and this spectrum markedly.", "The onsets share the error of HSE06's gap. We have no test on such magnets, and in our tests on four magnetic dioxides of actinides HSE06 missed the measured gap by 0.3 eV on average.", "The remaining notes are on the crystal's structure and ground state.", "Few compounds of Pa have been made, so a missing competing phase is likelier than usual.", "A partly filled 5f shell has several states in r²SCAN, and a calculation can end in one that is up to 0.1 eV per atom above the lowest, with another gap and another ranking of the magnetic orders.", "r²SCAN puts the filled 5f levels of protactinium too high and the empty ones too low, so the real gap may be much wider than r²SCAN's.", "With spin–orbit coupling a gap in r²SCAN+rVV10 is usually too narrow, so it needn't be nearer the real one than the gap without.", "r²SCAN+rVV10 can choose the wrong magnetic order, or give one to a crystal that really has none."], "caution": "Some of these results are doubtful; see the notes after them.", "structure": {"cell": {"a": 9.093, "b": 4.239, "c": 9.092, "beta": 103.46}, "sites": [["Rb", "2e", 0.235, 0.25, 0.318], ["Pa", "2e", 0.3389, 0.25, 0.8245], ["Se", "2e", 0.6339, 0.25, 0.3709], ["Se", "2e", 0.664, 0.25, 0.9553], ["Cl", "2e", 0.0399, 0.25, 0.7488]], "relaxed_in": "r²SCAN+rVV10", "starting_structure": "a calculated one from the Alexandria database"}, "values": {"refractive_index_at_long_wavelengths": 2.02, "electronic_permittivity": 4.09, "refractive_index_at_589_nm": 2.12, "refractive_index_at_589_nm_by_polarisation": {"at 18° from a": 1.98, "at 31° from c": 2.1, "along b": 2.25}, "birefringence_at_long_wavelengths": 0.219, "birefringence_at_589_nm": 0.271, "abbe_number": null, "onset_of_direct_absorption_at_1_per_μm_eV": 2.42, "onset_above_band_gap_eV": 0.07, "onset_of_direct_absorption_at_10_per_μm_eV": 4.55, "direct_absorption_at_589_nm_per_μm": 0, "efficiency_of_an_ideal_solar_cell_0.5_μm_thick_by_direct_absorption_percent": 11.6}, "ground_state": {"method": "r²SCAN+rVV10", "program": "dft", "energy_above_hull_meV_per_atom": 45, "magnetic_order": "antiferromagnetic", "kind_of_order_is_decided_in_this_method": false}, "notes_on_the_results": {"notes": ["Every transition is moved up by 1.58 eV, which makes the least direct gap 2.35 eV, as in HSE06. That is also its band gap, to within 0.02 eV.", "The transition across r²SCAN+rVV10's least direct gap is forbidden or nearly so: its Kane energy 2|p|²/m is under 0.01 eV. The first transition at that point whose mean Kane energy is 1 eV or more lies 3.02 eV higher.", "Some polarisation reaches 1 per μm at 2.38 eV, and at 2.89 eV all of them do, a spread of 0.50 eV. The first polarisation lies at 49° from b and the last at 16° from a, 67° apart.", "Up to 9 eV, the mean ε₂, smoothed by 0.1 eV, has peaks of 0.47 at 2.6 eV, 0.23 at 3.9 eV, 5.6 at 5.2 eV and 4.7 at 7.6 eV.", "The mean index rises by 0.1157 from 656 to 486 nm, for an Abbe number of 9.6, which doesn't count, since the crystal absorbs at or near those wavelengths.", "Sunlight (AM1.5G) offers 8.3 mA/cm² above the band gap of 2.34 eV, of which a film 500 nm thick on a mirror, with no reflection at its front, absorbs 6.2. With only the radiative loss of a perfect absorber with that gap, a film's efficiency would be 11.6%. That is as uncertain as the absorption near the edge.", "The shift exceeds the gap that it corrects, so the strength of the absorption near the edge is uncertain. Where that absorption is strong, the index is uncertain too, even at long wavelengths. In a magnet one shift for all transitions is crude, and those within an ion's own shell, which colour many such crystals, are missing. With Pa, spin–orbit coupling could lower the edge by anything from almost nothing to about 1.2 eV, and no value from this spectrum is corrected for that. If p, d or f levels of Pa form a band edge, spin–orbit coupling mixes them, which can brighten a weak or forbidden transition, though not one that parity forbids, and can shrink the spread between polarisations. r²SCAN+rVV10 misplaces the f levels of Pa, so the transitions from or to them are unreliable.", "The remaining notes are on the crystal's structure and ground state.", "The ground state's moments on protactinium are the spins alone, without the orbital moments that spin–orbit coupling brings. The real moments on protactinium, and their order, may be quite different, or they may vanish.", "The magnetic order is undecided, since the lowest states are too close to rank with confidence."]}, "run_times": {"this_property": ["HSE06 single point with band energies, 2 runs (20 atoms, 12 k-points, bands at 6 k-points, spin-polarised): 14 to 16 min each on 32 vCPUs (Intel Xeon).", "PBEsol+U single point, 2 runs (20 atoms, 4 k-points, spin-polarised): 36 s to 7.2 min each on 4 vCPUs (Intel Xeon).", "PBEsol+U search for the lowest filling of the orbitals (20 atoms, 4 k-points, spin-polarised, light settings): 10 min on 4 vCPUs (Intel Xeon).", "r²SCAN+rVV10 single point with independent-particle optics, 2 runs (20 atoms, 64 k-points, spin-polarised): 4.5 min (1 k-point for the optics, 82 empty bands) and 1.7 h (165 empty bands, k·p interpolation between the k-points) on 16 vCPUs (Intel Xeon).", "Together these used 46 vCPU-hours."]}}